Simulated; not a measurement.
{"formula": "ZnS", "space_group": "R3m", "property": "effective masses", "method": {"name": "r²SCAN without spin–orbit coupling or phonons, as the bare bands' conductivity masses, averaged over each edge's carriers at 300 K", "program": "The DFT code and BoltzTraP2 26.3.1", "known_error": "In our tests against HSE06 with spin–orbit coupling, r²SCAN's mean masses were 8% off for the electrons of 12 semiconductors and 13% off for the holes of nine, which were mostly too light."}, "notes": ["A carrier's mass is the harmonic mean over directions.", "The distance to the next band is the least at one k-point, among the states within 0.1 eV of the edge.", "Spin–orbit coupling splits a degenerate valence top, and can make the holes' density-of-states mass lighter.", "The remaining notes are on the crystal's structure and ground state.", "A crystal with this formula and space group has been made, but this one began from another, predicted structure, and needn't have the same arrangement of atoms.", "The gap in r²SCAN is typically 20 to 30% too narrow, by our tests."], "values": {"electron_mass_mₑ": 0.21, "electron_masses_by_direction_mₑ": {"in the ab plane": 0.21, "along c": 0.2}, "electron_density_of_states_mass_mₑ": 0.2, "effective_density_of_conduction_states_at_300_K_per_cm3": 2.2e+18, "conduction_bottom_at": "Γ", "distance_to_the_next_conduction_band_eV": 0.94, "hole_mass_mₑ": 1.1, "hole_masses_by_direction_mₑ": {"in the ab plane": 1.0, "along c": 1.3}, "hole_density_of_states_mass_mₑ": 1.8, "effective_density_of_valence_states_at_300_K_per_cm3": 6.1e+19, "valence_top_at": "Γ", "distance_to_the_next_valence_band_eV": 0.0}, "measured": ["Measured on ZnS (phase not stated): electron mass 0.28 m_e (300 K).", "Measured on ZnS (wurtzite, P63mc): electron mass 0.28 m_e (in the basal plane).", "Measured on ZnS (wurtzite, P63mc): electron mass 0.28 m_e (along c).", "Measured on ZnS (F-43m): electron mass 0.2 m_e (infrared cyclotron resonance in pulsed fields).", "Measured on ZnS (phase not stated): electron mass 0.27 m_e (300 K, zincblende and wurtzite not distinguished).", "Measured on ZnS (phase not stated): hole mass 0.58 m_e.", "Measured on ZnS (α, P63mc): hole mass 0.5 m_e (in the basal plane).", "Measured on ZnS (phase not stated): hole mass 1.4 m_e (along c).", "Measured on ZnS (phase not stated): hole mass 0.59 m_e.", "Measured on ZnS (P63mc): hole mass 0.49 m_e (in the basal plane, top).", "Measured on ZnS (hexagonal): hole mass 1.4 m_e (along c, heavy hole).", "Measured on ZnS (phase not stated): hole mass 0.58 m_e (300 K, zincblende and wurtzite not distinguished).", "Measured on ZnS (wurtzite, P63mc): hole mass 1.4 m_e (along c)."], "structure": {"cell": {"a": 3.809, "c": 46.738}, "sites": [["Zn", "3a", 0, 0, 0], ["Zn", "3a", 0, 0, 0.1334], ["Zn", "3a", 0, 0, 0.2668], ["Zn", "3a", 0, 0, 0.5334], ["Zn", "3a", 0, 0, 0.7334], ["S", "3a", 0, 0, 0.0499], ["S", "3a", 0, 0, 0.1833], ["S", "3a", 0, 0, 0.3167], ["S", "3a", 0, 0, 0.5834], ["S", "3a", 0, 0, 0.7834]], "relaxed_in": "r²SCAN", "starting_structure": "a calculated one from the Materials Project"}, "ground_state": {"method": "r²SCAN", "program": "dft", "energy_above_hull_meV_per_atom": 0, "magnetic_order": "none"}, "notes_on_the_results": {"notes": ["Two bands meet at the valence top, to within 5 meV."]}, "run_times": {"this_property": ["r²SCAN single point with band energies, 2 runs (10 atoms, 64 k-points): 13 s (bands at 33 k-points) and 18 s (bands at 74 k-points) on 4 vCPUs (Intel Xeon).", "r²SCAN single point with band energies, 4 runs (10 atoms, 64 k-points): from 7 s (bands at 147 k-points) to 16 s (bands at 320 k-points) on 16 vCPUs (Intel Xeon), summing to 48 s.", "BoltzTraP2, band interpolation and Boltzmann transport (10 atoms, 8 bands, 376 irreducible k-points): 13 s on 4 vCPUs (Intel Xeon).", "Together these used 16 vCPU-minutes."]}}